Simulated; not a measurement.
{"formula": "Hf3Zn3N", "space_group": "Fd-3m", "property": "plasma frequency and Fermi velocity", "method": {"name": "r²SCAN", "program": "The DFT code and BoltzTraP2 26.3.1", "known_error": "In our tests on 28 metals, its plasma frequencies missed the measured ones by 13% in the median and were mostly too high, most of all in the magnets Fe and FeSn, at 1.7 and 2.6 times the measured."}, "notes": ["BoltzTraP2 interpolated the bands from 328 irreducible k-points. The sums over the Fermi surface are at 300 K, without spin–orbit coupling. The plasma frequency is Drude's, unscreened. All electrons are taken to have one mean free path λ, which isn't calculated. Correlations that make electrons heavier are left out."], "structure": {"origin_choice": 2, "cell": {"a": 11.942}, "sites": [["Hf", "48f", 0.4385, 0.125, 0.125], ["Zn", "16c", 0, 0, 0], ["Zn", "32e", 0.2066, 0.2066, 0.2066], ["N", "16d", 0.5, 0.5, 0.5]], "relaxed_in": "r²SCAN", "starting_structure": "a calculated one from the Materials Project"}, "values": {"plasma_frequency_eV": 1.99, "rms_fermi_velocity_1e5_m_per_s": 2.33, "resistivity_times_mean_free_path_1e-16_ohm_m2": 32.5}, "ground_state": {"method": "r²SCAN", "program": "dft", "energy_above_hull_meV_per_atom": 0, "magnetic_order": "none"}, "run_times": {"this_property": ["r²SCAN single point with band energies, 9 runs (28 atoms, 5×5×5 k-mesh): from 19 s (bands at 16 k-points) to 4.4 min (bands at 320 k-points) on 16 vCPUs, summing to 17 min.", "BoltzTraP2, band interpolation and Boltzmann transport, 5 runs (28 atoms, 9 bands): from 2 s (56 irreducible k-points) to 6 s (328 irreducible k-points) on 4 vCPUs (AMD EPYC), summing to 17 s.", "Together these used 4.4 vCPU-hours."]}}